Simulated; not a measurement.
{"formula": "Ca4Mg4O(PO4)4F3", "space_group": "C2", "property": "band gap", "method": {"name": "HSE06, without phonons or spin–orbit coupling", "program": "dft", "known_error": "We have no test on such magnets, and in our tests on 44 magnetic insulators of 3d metals HSE06 missed the measured gap by 0.7 eV on average."}, "notes": ["The least direct gap is taken within one spin.", "HSE06's band edges were sought on its k-mesh, at points where the ground state's bands lie at or near their edges, and where its own levels pointed to a narrower gap. So a place that symmetry doesn't fix is usually taken from those bands, and is only rough.", "Coordinates of k are in the reciprocal axes of the conventional cell.", "The remaining notes are on the crystal's structure and ground state.", "r²SCAN can choose the wrong magnetic order, or give one to a crystal that really has none."], "caution": "The crystal's structure or ground state is in some doubt; see the notes after the results.", "values": {"band_gap_eV": 3.47, "gap_type": "indirect, but nearly direct", "valence_top_at": "near k = (0.17, 0.06, −0.1)", "conduction_bottom_at": "zone-boundary point k = (1, 0, 0)", "least_direct_gap_eV": 3.48, "least_direct_gap_at": "near k = (0.33, 0, −0.2)", "sizes_of_the_largest_moments_within_atomic_spheres_μB": {"O": 0.76}}, "structure": {"cell": {"a": 12.967, "b": 8.759, "c": 6.495, "beta": 95.39}, "sites": [["Ca", "2a", 0, 0, 0], ["Ca", "2b", 0, 0.4961, 0.5], ["Ca", "4c", 0.2452, 0.3225, 0.2443], ["Mg", "4c", 0.1249, 0.1586, 0.6235], ["Mg", "4c", 0.1278, 0.6594, 0.1227], ["P", "2a", 0, 0.3388, 0], ["P", "2b", 0, 0.8383, 0.5], ["P", "4c", 0.2483, 0.4801, 0.7475], ["O", "2a", 0, 0.7456, 0], ["O", "4c", 0.0604, 0.4384, 0.1675], ["O", "4c", 0.0605, 0.9389, 0.6664], ["O", "4c", 0.0766, 0.7312, 0.4017], ["O", "4c", 0.0789, 0.2325, 0.9073], ["O", "4c", 0.1704, 0.0851, 0.3404], ["O", "4c", 0.1695, 0.5893, 0.8358], ["O", "4c", 0.1894, 0.3798, 0.5783], ["O", "4c", 0.1962, 0.8779, 0.0832], ["F", "2b", 0, 0.242, 0.5], ["F", "4c", 0.2489, 0.0756, 0.7506]], "relaxed_in": "r²SCAN", "starting_structure": "a calculated one from the Alexandria database"}, "ground_state": {"method": "r²SCAN", "program": "dft", "energy_above_hull_meV_per_atom": 38, "band_gap_eV": 1.93, "magnetic_order": "ferromagnetic", "kind_of_order_is_decided_in_this_method": false}, "notes_on_the_results": {"notes": ["Both edges belong to the minority spin.", "The remaining notes are on the crystal's structure and ground state.", "The magnetic order is undecided, since the lowest states are too close to rank with confidence."]}, "run_times": {"this_property": ["HSE06 single point with band energies (32 atoms, 36 k-points, bands at 7 k-points, spin-polarised): 2.2 min on 16 vCPUs (AMD EPYC)."]}}